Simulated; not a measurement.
{"formula": "PbCrO4", "space_group": "Pnma", "property": "refractive index and optical absorption", "method": {"name": "r²SCAN by independent particles, moved to HSE06's gap, without excitons, local fields, phonons or spin–orbit coupling", "program": "dft", "known_error": "In our tests on 54 crystals with direct gaps over 1.2 eV, it missed the refractive index measured below the gap by 3% on average, while Abbe numbers were about a quarter too high, and absorption near the edge was often only half the measured."}, "notes": ["If p, d or f levels of Pb form a band edge, spin–orbit coupling mixes them, which can brighten a weak or forbidden transition, though not one that parity forbids, and can shrink the spread between polarisations.", "The chromate ion also absorbs light below this gap, by an excitation within the ion, so the gap is no edge of absorption. The onsets and the Abbe number are then too high, and the index too low.", "The onsets share the error of HSE06's gap. We have no test on chromates, and in our tests on 35 oxides of other early transition metals with wide gaps, HSE06 lay 1.0 eV above the measured edge of absorption on average.", "The remaining notes are on the crystal's structure and ground state.", "A real form can lie above another if it is made at high pressure or temperature. DFT can also misrank two forms, as r²SCAN puts rutile above anatase, and hcp Co above bcc.", "The gap in r²SCAN is typically 20 to 30% too narrow, by our tests."], "caution": "Some of these results are doubtful; see the notes after them.", "structure": {"cell": {"a": 8.34, "b": 5.705, "c": 7.412}, "sites": [["Pb", "4c", 0.2052, 0.25, 0.1951], ["Cr", "4c", 0.056, 0.25, 0.6766], ["O", "4c", 0.2002, 0.25, 0.5272], ["O", "4c", 0.3815, 0.25, 0.9206], ["O", "8d", 0.0721, 0.0089, 0.7997]], "relaxed_in": "r²SCAN", "starting_structure": "a measured one from the Crystallography Open Database"}, "values": {"refractive_index_at_long_wavelengths": 2.3, "electronic_permittivity": 5.3, "refractive_index_at_589_nm": 2.44, "refractive_index_at_589_nm_by_polarisation": {"along a": 2.46, "along b": 2.5, "along c": 2.35}, "birefringence_at_long_wavelengths": 0.099, "birefringence_at_589_nm": 0.148, "abbe_number": 11, "onset_of_direct_absorption_at_1_per_μm_eV": 3.09, "onset_above_band_gap_eV": 0.17, "onset_of_direct_absorption_at_10_per_μm_eV": 3.37, "direct_absorption_at_589_nm_per_μm": 0, "efficiency_of_an_ideal_solar_cell_0.5_μm_thick_by_direct_absorption_percent": 3.8}, "measured": ["Measured on PbCrO4 (crocoite, P21/c): refractive index 2.4 (at 589 nm, single value listed).", "Measured on PbCrO4 (crocoite, P21/c): refractive index 2.31.", "Measured on PbCrO4 (crocoite, P21/c): refractive index 2.36 (at 589 nm).", "Measured on PbCrO4 (crocoite, P21/c): refractive index 2.36 (at 589 nm, single value).", "Measured on PbCrO4 (P21/c): size of the birefringence 0.37 (chrome yellow pigment).", "Measured on PbCrO4 (crocoite, P21/c): size of the birefringence 0.37 (single crystal).", "Measured on PbCrO4 (crocoite, P21/c): size of the birefringence 0.35 (single crystal, at 589 nm)."], "ground_state": {"method": "r²SCAN", "program": "dft", "energy_above_hull_meV_per_atom": 21, "magnetic_order": "none"}, "notes_on_the_results": {"notes": ["Every transition is moved up by 0.87 eV, which makes the least direct gap 2.94 eV, as in HSE06. That is also its band gap, to within 0.02 eV.", "The transition across r²SCAN's least direct gap, at Γ, is forbidden or nearly so: its Kane energy 2|p|²/m is under 0.01 eV. The first transition at that point whose mean Kane energy is 1 eV or more lies 0.18 eV higher.", "Some polarisation reaches 1 per μm at 3.01 eV, and at 3.35 eV all of them do, a spread of 0.34 eV. By axis, it is first reached at 3.17 eV along a, 3.01 eV along b and 3.35 eV along c.", "Up to 10 eV, the mean ε₂, smoothed by 0.1 eV, has peaks of 5.3 at 4.5 eV, 6.5 at 6.7 eV and 7.8 at 7.6 eV.", "Sunlight (AM1.5G) offers 2.3 mA/cm² above the band gap of 2.93 eV, of which a film 500 nm thick on a mirror, with no reflection at its front, absorbs 1.6. With only the radiative loss of a perfect absorber with that gap, a film's efficiency would be 3.8%.", "Spin–orbit coupling, which is left out, narrows the least direct gap by 0.10 eV, and may move the onsets by as much.", "The remaining notes are on the crystal's structure and ground state.", "The crystal lies 21 meV per atom above another structure of this formula, a measured one (COD 9015975) in space group P2_1/c."]}, "run_times": {"this_property": ["HSE06 single point with band energies (24 atoms, 36 k-points, bands at 5 k-points): 25 s on 16 vCPUs (AMD EPYC).", "r²SCAN single point with independent-particle optics (24 atoms, 48 k-points, 24-point k-mesh for the optics, 199 bands, k·p interpolation between the k-points): 2.0 min on 4 vCPUs (AMD EPYC).", "r²SCAN single point with independent-particle optics (24 atoms, 48 k-points, 1 k-point for the optics, 55 empty bands): 32 s on 4 vCPUs (AMD EPYC).", "Together these used 17 vCPU-minutes."]}}